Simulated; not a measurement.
{"formula": "(H3O)Na3(UO2)2(SeO3)4·H2O", "space_group": "P-1", "property": "orbital make-up of the electronic states", "method": {"name": "r²SCAN+rVV10, with Löwdin's projections of the states", "program": "our DFT code", "known_error": "In our tests on 61 crystals, our DFT code and VASP agreed within 0.05 eV on a centre and 1 point on a share nine times in ten, but another choice of orbitals often changes a share by 10 to 60% of itself, and typically moves a centre by 0.1 eV, or by 0.3 for an early metal's d and 0.7 for a metal's p."}, "notes": ["Our DFT code projects the states on free atoms' orbitals, made orthogonal by Löwdin's method, and our own script averages over energy, so counts and shares are approximate.", "A shell's centre is the mean energy of the middle 80% of its filled states, over all its element's atoms, and its marks are the means around their 10% and 90% points. Its count includes its share of the bonds, so a formally empty shell has one too.", "What a shell has below the lowest energy that is counted, as in the 2s bands of N, O and F, is left out, so its count can be short.", "Energies are from the valence-band top, and states are counted down to −12 eV. A shell may have gaps between its marks, so its centre is a mean and needn't be a level. Weight in a distant band can pull a mark far out, and the centre too.", "In reality the 5f states of U are much changed by spin–orbit coupling and by correlation, which are left out, so their figures are only a rough guide.", "The shares of the highest filled and the lowest empty state are means over any states that are degenerate with them. Those within 0.3 eV can differ, since a flatter band nearby can outweigh that state.", "The rest of the states lies in shells that aren't named, such as most elements' outer s, or in no orbital, as between the atoms. Most metals' empty p shells aren't projected on, so their neighbours' counts and shares take in part of that weight.", "The d shell of U is wide enough to take in part of the neighbours' states, so its weight in the filled states can be too high.", "These states are calculated without spin–orbit coupling, which would split Se 4p.", "The remaining notes are on the crystal's structure and ground state.", "Where empty 5f levels set the gap, that in r²SCAN+rVV10 can be far narrower than a hybrid functional's, and we haven't tested it against measurement.", "With spin–orbit coupling a gap in r²SCAN+rVV10 is usually too narrow, so it needn't be nearer the real one than the gap without."], "caution": "The crystal's structure or ground state is in some doubt; see the notes after the results.", "values": {"filled_shells": {"U 6d": {"electrons_per_atom": 1.7, "centre_eV": -3.48, "lower_mark_eV": -5.9, "upper_mark_eV": -1.8}, "U 5f": {"electrons_per_atom": 2.6, "centre_eV": -1.83, "lower_mark_eV": -3.8, "upper_mark_eV": -0.4}, "H 1s": {"electrons_per_atom": 0.4, "centre_eV": -7.66, "lower_mark_eV": -8.9, "upper_mark_eV": -4.4}, "Se 4p": {"electrons_per_atom": 2.1, "centre_eV": -4.53, "lower_mark_eV": -6.4, "upper_mark_eV": -1.1}, "O 2p": {"electrons_per_atom": 4.8, "centre_eV": -2.58, "lower_mark_eV": -6.3, "upper_mark_eV": -0.6}}, "shares_within_0.3_eV_of_the_valence_band_top_percent": {"O 2p": 71, "Se 4p": 8, "U 5f": 8, "U 6d": 1, "the rest": 12}, "shares_within_0.3_eV_of_the_conduction_band_bottom_percent": {"U 5f": 95, "O 2p": 3, "Se 4p": 1, "the rest": 1}, "shares_of_the_highest_filled_state_percent": {"O 2p": 69, "U 5f": 9, "Se 4p": 9, "U 6d": 1, "the rest": 13}, "shares_of_the_lowest_empty_state_percent": {"U 5f": 98, "O 2p": 1}}, "structure": {"cell": {"a": 9.598, "b": 9.7, "c": 11.309, "alpha": 84.13, "beta": 65.2, "gamma": 63.03}, "sites": [["Na", "2i", 0.0992, 0.1235, 0.4779], ["Na", "2i", 0.2437, 0.427, 0.4796], ["Na", "2i", 0.3368, 0.7192, 0.4969], ["U", "2i", 0.165, 0.3443, 0.194], ["U", "2i", 0.3633, 0.8063, 0.8052], ["H", "2i", -0.0054, 0.325, 0.0264], ["H", "2i", 0.0446, 0.6997, 0.0969], ["H", "2i", 0.0855, 0.2771, 0.6715], ["H", "2i", 0.1521, 0.1844, 0.8988], ["H", "2i", 0.2759, 0.157, 0.6318], ["Se", "2i", 0.0547, 0.0043, 0.2355], ["Se", "2i", 0.2887, 0.6098, 0.2168], ["Se", "2i", 0.2967, 0.4575, 0.7678], ["Se", "2i", 0.4857, 0.941, 0.2005], ["O", "2i", 0.0221, 0.2472, 0.9587], ["O", "2i", 0.0418, 0.377, 0.3715], ["O", "2i", 0.0624, 0.9246, 0.6074], ["O", "2i", 0.072, 0.5446, 0.8472], ["O", "2i", 0.1119, 0.6218, 0.1977], ["O", "2i", 0.0946, 0.9363, 0.8273], ["O", "2i", 0.1462, 0.1274, 0.1714], ["O", "2i", 0.1959, 0.2238, 0.5949], ["O", "2i", 0.2058, 0.6714, 0.3736], ["O", "2i", 0.2875, 0.3222, 0.02], ["O", "2i", 0.3013, 0.8305, 0.9776], ["O", "2i", 0.3267, 0.587, 0.8332], ["O", "2i", 0.3259, 0.0812, 0.7942], ["O", "2i", 0.3424, 0.4929, 0.6126], ["O", "2i", 0.3629, 0.4108, 0.2277], ["O", "2i", 0.377, 0.8995, 0.344], ["O", "2i", 0.3942, 0.1435, 0.23], ["O", "2i", 0.4424, 0.7752, 0.629]], "relaxed_in": "r²SCAN+rVV10", "starting_structure": "a calculated one from the Materials Project"}, "ground_state": {"method": "r²SCAN+rVV10", "program": "our DFT code", "energy_above_hull_meV_per_atom": 0, "magnetic_order": "none"}, "notes_on_the_results": {"notes": ["The remaining notes are on the crystal's structure and ground state.", "The ground state's band edges weren't searched for again with spin–orbit coupling, so its gap with that may be too wide."]}, "run_times": {"this_property": ["Our DFT code, r²SCAN+rVV10 single point with density of states (64 atoms, 36 k-points, 294-point k-mesh for the density of states): 8.1 min on 16 vCPUs (AMD EPYC)."]}}